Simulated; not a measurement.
{"formula": "Fr2LiCoF6", "space_group": "C2/m", "property": "effective masses", "method": {"name": "r²SCAN+U without spin–orbit coupling or phonons, as the bare bands' conductivity masses, averaged over each edge's carriers at 300 K", "program": "The DFT code and BoltzTraP2 26.3.1"}, "notes": ["A carrier's mass is the harmonic mean over directions.", "The distance to the next band is the least at one k-point, among the states within 0.1 eV of the edge.", "A density-of-states mass is that of one band with both spins which would hold as many carriers.", "Spin–orbit coupling on its heavy atoms can change the masses markedly.", "The moments are held in their order, which a real crystal may have lost at 300 K. Another order, even of nearly the same energy, can halve or double a heavy mass.", "Values are capped at 50 mₑ. A heavier mass is only rough, and the interpolation's noise can make it far too light.", "These masses can depend strongly on the U, and with the same U two codes differed by a quarter in one of our tests. Real carriers in such a crystal may hop as small polarons, which are left out.", "Coordinates of k are in the reciprocal axes of the conventional cell.", "The remaining notes are on the crystal's structure and ground state.", "Nearly all the compounds of Fr from which the hull is built are copies of like elements' compounds, so a missing competing phase is likelier than usual.", "In our tests on five chlorides and bromides, the gap in r²SCAN with a U was up to 1.5 eV too narrow. We have tested no fluoride, whose gap may be several eV too narrow.", "r²SCAN+U can choose the wrong magnetic order, or give one to a crystal that really has none.", "With a U, an order of the d orbitals can distort a crystal far more than it really does."], "caution": "Some of these results are doubtful; see the notes after them.", "values": {"electron_mass_mₑ": "over 50", "electron_masses_by_direction_mₑ": {"along b": 39, "along a": "over 50", "normal to the ab plane": "over 50"}, "electron_density_of_states_mass_mₑ": 20, "effective_density_of_conduction_states_at_300_K_per_cm3": 2.2e+21, "conduction_bottom_at": "zone-boundary point k = (0.5, 0.5, 0)", "distance_to_the_next_conduction_band_of_its_spin_eV": 0.03, "distance_to_the_conduction_bottom_of_the_other_spin_eV": 0.03, "hole_mass_mₑ": 11, "hole_masses_by_direction_mₑ": {"along b": 5.8, "at 9° from a": 14, "at 9° from the normal to the ab plane": 46}, "hole_density_of_states_mass_mₑ": 4.9, "effective_density_of_valence_states_at_300_K_per_cm3": 2.8e+20, "valence_top_at": "Γ", "distance_to_the_next_valence_band_of_its_spin_eV": 0.15, "distance_to_the_valence_top_of_the_other_spin_eV": 0.07}, "structure": {"cell": {"a": 11.562, "b": 6.064, "c": 10.391, "beta": 108.44}, "sites": [["Fr", "4i", 0.1385, 0, 0.3867], ["Fr", "4i", 0.2694, 0, 0.854], ["Li", "4i", 0.4599, 0, 0.221], ["Co", "2a", 0, 0, 0], ["Co", "2d", 0, 0.5, 0.5], ["F", "4i", 0.1643, 0, 0.0977], ["F", "4i", 0.3986, 0, 0.6215], ["F", "8j", 0.0306, 0.2386, 0.8822], ["F", "8j", 0.098, 0.2896, 0.622]], "relaxed_in": "r²SCAN+U (U = 2.3 eV on Co)", "starting_structure": "a guess, made by putting other elements into another crystal's structure, with its cell estimated from like compounds, by learned potentials and a fit to DFT's volumes"}, "ground_state": {"method": "r²SCAN+U", "program": "dft", "energy_above_hull_meV_per_atom": 10, "magnetic_order": "ferrimagnetic", "kind_of_order_is_decided_in_this_method": false}, "notes_on_the_results": {"notes": ["Electrons, whose edge lies at the zone-boundary point k = (0.5, 0.5, 0): 39.0 mₑ along b, 510 along a and 52000 normal to the ab plane, with a harmonic mean of 110. Their density-of-states mass, that of one band with both spins which would hold as many carriers as all their valleys do, is 19.6 mₑ. At the edge's own wavevector, the next band of its spin lies 0.07 eV higher. Among the states within 0.1 eV of the edge, that vertical distance falls to about 0.03 eV. The other spin's edge lies about 0.03 eV higher.", "The remaining notes are on the crystal's structure and ground state.", "The crystal's relaxation began in space group R-3m with 20 atoms in the primitive cell, and didn't keep that symmetry.", "The magnetic order is undecided, since the lowest states are too close to rank with confidence. Its opposed Co moments are equal, as in an antiferromagnet, and it counts as ferrimagnetic only because no symmetry relates their sites."], "on_the_method": {"known_error": "We have no test on magnets or on bands as narrow as its electrons' and holes', whose masses depend strongly on the functional and the U, and whose real carriers often hop as small polarons."}}, "run_times": {"this_property": ["r²SCAN+U single point with band energies, 5 runs (20 atoms, 108 k-points, spin-polarised): from 61 s (bands at 1 k-point) to 4.8 min (bands at 320 k-points) on 16 vCPUs (Intel Xeon), summing to 13 min.", "BoltzTraP2, band interpolation and Boltzmann transport (20 atoms, 9 bands, 138 irreducible k-points): 7 s on 4 vCPUs (AMD EPYC).", "Together these used 3.5 vCPU-hours."]}}